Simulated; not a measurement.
{"formula": "InRh5S8", "space_group": "F-43m", "property": "electronic permittivity and Born charges", "method": {"name": "HSE06 perturbation theory, with the ions held, on the structure from r²SCAN, in its magnetic order and averaged over that order's domains", "program": "dft", "known_error": "In our tests of HSE06 on 15 magnetic insulators, beside four in which it gave no value or didn't finish, the electronic permittivity was typically 6% from the measured one, and no crystal's mean error was much over 10%, except in two compounds of Eu, whose values were 20 and 51% too high, but no tested crystal had a moment on a 4d or 5d metal."}, "notes": ["HSE06, or a U, can also open a gap in a crystal that is really a metal, and an insulator's response then doesn't apply to it.", "The indices and the reflectance, at normal incidence, hold well below the gap and above the vibrations, and the polarisability is by Clausius and Mossotti's relation.", "Tensors have x along a and y in the plane of a and b, and a Born tensor is that of the atom at its site's listed position, with a row for each direction of the field. An element's sites are numbered in the structure's order.", "The structure's stability wasn't tested in HSE06.", "The remaining notes are on the crystal's structure and ground state.", "r²SCAN can give a metal moments that are too large, or that the real one lacks, and can choose the wrong order."], "caution": "Some of these results are doubtful; see the notes after them.", "structure": {"cell": {"a": 10.049}, "sites": [["In", "4a", 0, 0, 0], ["Rh", "4c", 0.25, 0.25, 0.25], ["Rh", "16e", 0.6226, 0.6226, 0.6226], ["S", "16e", 0.3865, 0.3865, 0.3865], ["S", "16e", 0.8586, 0.8586, 0.8586]], "relaxed_in": "r²SCAN", "starting_structure": "a calculated one from the Alexandria database"}, "values": {"electronic_permittivity": 13.7, "refractive_index": 3.7, "principal_refractive_indices": [3.7, 3.7, 3.7], "birefringence": 0.0, "reflectance_below_the_gap": 0.33, "electronic_polarisability_Å3_per_formula_unit": 49.0, "electronic_permittivity_tensor": [[13.7, 0, 0], [0, 13.7, 0], [0, 0, 13.7]], "born_charges_e": [{"site": "In", "mean": 3.13}, {"site": "Rh1", "mean": -0.79}, {"site": "Rh2", "mean": 1.0, "tensor": [[1.0, 0.5, 0.5], [0.5, 1.0, 0.5], [0.5, 0.5, 1.0]]}, {"site": "S1", "mean": -0.21, "tensor": [[-0.21, 0.54, 0.54], [0.54, -0.21, 0.54], [0.54, 0.54, -0.21]]}, {"site": "S2", "mean": -1.37, "tensor": [[-1.37, -0.06, -0.06], [-0.06, -1.37, -0.06], [-0.06, -0.06, -1.37]]}]}, "ground_state": {"method": "r²SCAN", "program": "dft", "energy_above_hull_meV_per_atom": 57, "magnetic_order": "ferromagnetic"}, "notes_on_the_results": {"notes": ["The DFT code puts the error of ε∞ from its k-points at 0.62, or 4.5% of its mean, which is within the 5% that we allow.", "The crystal has no gap in r²SCAN, and a separate run found one of 0.51 eV in HSE06.", "Where the gap without exact exchange is narrow or closed, as it is here, HSE06's electronic permittivity can be far off.", "The remaining notes are on the crystal's structure and ground state.", "A distortion to a lower symmetry strains the crystal by up to 1.9% and shifts atoms by up to 0.08 Å, which is averaged out in the structure that is given.", "The ground state's bands, in r²SCAN, touch or overlap only slightly, and that functional can close a real gap.", "The ground state leaves out spin–orbit coupling, which is strong on Rh, and can change or remove the moments, and with them the order and any gap."]}, "run_times": {"this_property": ["HSE06 single point (14 atoms, 3×3×3 k-mesh, spin-polarised): 61 s on 16 vCPUs (Intel Xeon).", "HSE06 DFPT permittivity and Born charges with their ground state (14 atoms, 3×3×3 k-mesh, 6×6×6 k-mesh for the field's response in a reduced basis, 2×2×2 k-mesh for the exact exchange in that response, spin-polarised): 55 min on 32 vCPUs (Intel Xeon).", "Together these used 29 vCPU-hours."]}}